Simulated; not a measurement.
{"formula": "C20H16N2", "space_group": "P2_1", "property": "effective masses", "method": {"name": "r²SCAN+rVV10 without spin–orbit coupling or phonons, as the bare bands' conductivity masses, averaged over each edge's carriers at 300 K", "program": "The DFT code and BoltzTraP2 26.3.1"}, "notes": ["A carrier's mass is the harmonic mean over directions.", "The distance to the next band is the least at one k-point, among the states within 0.1 eV of the edge.", "A density-of-states mass gives the effective density of states at 300 K, and can lie under the conductivity mass where a band isn't parabolic.", "Values are capped at 50 mₑ. A heavier mass is only rough, and the interpolation's noise can make it far too light.", "Coordinates of k are in the reciprocal axes of the conventional cell.", "The remaining notes are on the crystal's structure and ground state.", "In a crystal of molecules, the gap in r²SCAN+rVV10 was typically 35 to 45% narrower than by G₀W₀ in our tests."], "structure": {"cell": {"a": 8.505, "b": 6.035, "c": 14.334, "beta": 101.43}, "sites": [["C", "2a", 0.081, 0, 0.2299], ["C", "2a", 0.1037, 0.579, 0.9685], ["C", "2a", 0.1237, 0.5449, 0.6032], ["C", "2a", 0.164, 0.3227, 0.7517], ["C", "2a", 0.1515, 0.5544, 0.5129], ["C", "2a", 0.1588, 0.1912, 0.2074], ["C", "2a", 0.1725, 0.5568, 0.8883], ["C", "2a", 0.17, 0.8391, 0.2882], ["C", "2a", 0.1959, 0.6572, 0.053], ["C", "2a", 0.2366, 0.1205, 0.778], ["C", "2a", 0.2333, 0.3795, 0.4765], ["C", "2a", 0.2579, 0.1871, 0.6258], ["C", "2a", 0.2848, 0.1988, 0.5324], ["C", "2a", 0.2956, 0.0362, 0.7005], ["C", "2a", 0.322, 0.2188, 0.2417], ["C", "2a", 0.3336, 0.6135, 0.8945], ["C", "2a", 0.3327, 0.8693, 0.3228], ["C", "2a", 0.3561, 0.714, 0.0594], ["C", "2a", 0.4101, 0.0591, 0.3002], ["C", "2a", 0.4244, 0.6911, 0.9793], ["H", "2a", -0.0205, 0.5339, 0.965], ["H", "2a", 0.0632, 0.673, 0.6352], ["H", "2a", 0.0913, 0.3175, 0.1629], ["H", "2a", 0.1101, 0.6989, 0.4703], ["H", "2a", 0.1107, 0.6893, 0.3047], ["H", "2a", 0.1418, 0.6735, 0.115], ["H", "2a", 0.2457, 0.0445, 0.8471], ["H", "2a", 0.2537, 0.3866, 0.4043], ["H", "2a", 0.3468, 0.0629, 0.5058], ["H", "2a", 0.3578, 0.8821, 0.6971], ["H", "2a", 0.3795, 0.3685, 0.2231], ["H", "2a", 0.3877, 0.594, 0.8325], ["H", "2a", 0.4001, 0.743, 0.3677], ["H", "2a", 0.4267, 0.774, 0.126], ["H", "2a", 0.4508, 0.2336, 0.0174], ["H", "2a", 0.463, 0.5806, 0.6712], ["N", "2a", 0.0849, 0.4697, 0.8017], ["N", "2a", 0.1771, 0.3656, 0.6592]], "relaxed_in": "r²SCAN+rVV10", "starting_structure": "a measured one from the Crystallography Open Database"}, "values": {"electron_mass_mₑ": 3.7, "electron_masses_by_direction_mₑ": {"along b": 1.8, "along a": 4.4, "normal to the ab plane": 46}, "electron_density_of_states_mass_mₑ": 3.3, "effective_density_of_conduction_states_at_300_K_per_cm3": 1.5e+20, "conduction_bottom_at": "zone-boundary point k = (0.5, 0, −0.5)", "distance_to_the_next_conduction_band_eV": 0.05, "hole_mass_mₑ": 6.4, "hole_masses_by_direction_mₑ": {"along b": 2.4, "at 2° from a": 28, "at 2° from the normal to the ab plane": "over 50"}, "hole_density_of_states_mass_mₑ": 5.4, "effective_density_of_valence_states_at_300_K_per_cm3": 3.2e+20, "valence_top_at": "zone-boundary point k = (0, 0, 0.5)", "distance_to_the_next_valence_band_eV": 0.11}, "ground_state": {"method": "r²SCAN+rVV10", "program": "dft", "energy_above_hull_meV_per_atom": 193, "magnetic_order": "none"}, "notes_on_the_results": {"notes": ["Holes, whose edge lies at the zone-boundary point k = (0, 0, 0.5): 2.35 mₑ along b, 27.9 at 2° from a and 210 at 2° from the normal to the ab plane, with a harmonic mean of 6.43. Their density-of-states mass, with all bands and valleys, is 5.45 mₑ. At the edge's own wavevector, the next band lies 0.19 eV lower. Among the states within 0.1 eV of the edge, that vertical distance falls to about 0.11 eV.", "The remaining notes are on the crystal's structure and ground state.", "Its volume ends 7% smaller than in the measured structure from which it began. The calculation leaves out thermal and zero-point expansion."], "on_the_method": {"known_error": "We have no test on crystals of molecules or on bands as narrow as its electrons' and holes', whose masses depend strongly on the functional, and whose real carriers often hop as small polarons."}}, "run_times": {"this_property": ["r²SCAN+rVV10 single point with band energies, 4 runs (76 atoms, 18 k-points): from 48 s (bands at 110 k-points) to 4.4 min (bands at 320 k-points) on 16 vCPUs, summing to 10 min.", "BoltzTraP2, band interpolation and Boltzmann transport (76 atoms, 6 bands, 106 irreducible k-points): 2 s on 4 vCPUs (AMD EPYC).", "Together these used 2.7 vCPU-hours."]}}